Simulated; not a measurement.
{"formula": "Ba2YCu2F11", "space_group": "P3_2", "property": "orbital make-up of the electronic states", "method": {"name": "r²SCAN+U (U = 3 eV on Cu), with Löwdin's projections of the states", "program": "our DFT code", "known_error": "In our tests on eleven compounds of Cr to Ni, VASP's U, which acts on other orbitals than our DFT code's, gave the d states 1 to 9 points more of the valence edge, in one made the lowest empty state another band's, and moved the d states' centre up by up to 0.4 eV and the anion's p down by up to 0.6 in the five where those were compared, while another choice of orbitals often changes a share by 10 to 60% of itself."}, "notes": ["Our DFT code projects the states on free atoms' orbitals, made orthogonal by Löwdin's method, and our own script averages over energy, so counts and shares are approximate.", "A shell's centre is the mean energy of the middle 80% of its filled states, over all its element's atoms, and its marks are the means around their 10% and 90% points. Its count includes its share of the bonds, so a formally empty shell has one too.", "What a shell has below the lowest energy that is counted, as in the 2s bands of N, O and F, is left out, so its count can be short.", "Energies are from the valence-band top, and states are counted down to −12 eV, or −17 for Ba 5p. A shell may have gaps between its marks, so its centre is a mean and needn't be a level. Weight in a distant band can pull a mark far out, and the centre too.", "The U lowers the filled states of the shell that it acts on and raises the empty ones, so these figures depend on its size.", "The shares of the highest filled and the lowest empty state are means over any states that are degenerate with them. Those within 0.3 eV can differ, since a flatter band nearby can outweigh that state.", "The rest of the states lies in shells that aren't named, such as most elements' outer s, or in no orbital, as between the atoms. Most metals' empty p shells aren't projected on, so their neighbours' counts and shares take in part of that weight.", "The empty d shell of Ba is projected on for the shares, and not for the counts.", "The d shells of Ba and Y are wide enough to take in part of the neighbours' states, so their weight in the filled states can be too high.", "These states are calculated without spin–orbit coupling, which would split Ba 5p.", "The remaining notes are on the crystal's structure and ground state.", "In our tests on five chlorides and bromides, the gap in r²SCAN with a U was up to 1.5 eV too narrow. We have tested no fluoride, whose gap may be several eV too narrow.", "r²SCAN+U can choose the wrong magnetic order, or give one to a crystal that really has none."], "caution": "The crystal's structure or ground state is in some doubt; see the notes after the results.", "structure": {"cell": {"a": 7.747, "c": 13.156}, "sites": [["Ba", "3a", -0.0024, 0.1346, 0], ["Ba", "3a", 0.5164, 0.1956, 0.7972], ["Y", "3a", 0.1998, 0.5539, 0.237], ["Cu", "3a", 0.0501, 0.3994, 0.7402], ["Cu", "3a", 0.3379, 0.2853, 0.5689], ["F", "3a", 0.0225, 0.2662, 0.313], ["F", "3a", -0.0261, 0.3746, 0.1295], ["F", "3a", 0.0837, 0.5117, 0.6044], ["F", "3a", 0.0806, 0.1608, 0.5163], ["F", "3a", 0.0755, 0.7802, 0.0424], ["F", "3a", 0.1266, 0.4745, 0.8909], ["F", "3a", 0.2494, 0.6368, 0.4129], ["F", "3a", 0.2901, 0.1589, 0.1365], ["F", "3a", 0.3776, 0.3401, 0.941], ["F", "3a", 0.4631, 0.374, 0.4313], ["F", "3a", 0.5912, 0.3636, 0.6182]], "relaxed_in": "r²SCAN+U (U = 3 eV on Cu)", "starting_structure": "a calculated one from the Materials Project"}, "values": {"filled_shells": {"Ba 5p": {"electrons_per_atom": 5.9, "centre_eV": -8.92, "lower_mark_eV": -9.0, "upper_mark_eV": -7.7}, "Y 4d": {"electrons_per_atom": 1.0, "centre_eV": -2.7, "lower_mark_eV": -4.0, "upper_mark_eV": -1.5}, "Cu 3d": {"electrons_per_atom": 9.1, "centre_eV": -2.39, "lower_mark_eV": -4.6, "upper_mark_eV": -0.4}, "F 2p": {"electrons_per_atom": 5.7, "centre_eV": -1.97, "lower_mark_eV": -3.9, "upper_mark_eV": -0.7}}, "shares_within_0.3_eV_of_the_valence_band_top_percent": {"F 2p": 55, "Cu 3d": 42, "the rest": 2}, "shares_within_0.3_eV_of_the_conduction_band_bottom_percent": {"Cu 3d": 77, "F 2p": 18, "Ba 5d": 1, "the rest": 4}, "shares_of_the_highest_filled_state_percent": {"F 2p": 51, "Cu 3d": 47, "the rest": 2}, "shares_of_the_lowest_empty_state_percent": {"Cu 3d": 78, "F 2p": 18, "the rest": 3}}, "ground_state": {"method": "r²SCAN+U", "program": "our DFT code", "energy_above_hull_meV_per_atom": 50, "magnetic_order": "ferrimagnetic"}, "notes_on_the_results": {"notes": ["The highest energy at which Ba 5p holds most of the states is −8.76 eV, and the next band begins 3.05 eV above that.", "The remaining notes are on the crystal's structure and ground state.", "The crystal's relaxation moved far from the starting structure.", "Its opposed Cu moments are equal, as in an antiferromagnet, and it counts as ferrimagnetic only because no symmetry relates their sites.", "The electrons with a U may settle in several states, and this is the lowest that a search found in this cell."]}, "run_times": {"this_property": ["Our DFT code, r²SCAN+U single point with density of states, 2 runs (48 atoms, 48 k-points, 405-point k-mesh for the density of states, spin-polarised): 14 to 17 min each on 16 vCPUs (Intel Xeon).", "Of these, the runs added for the analysis of the shells (methods run: r²SCAN+U) used 4.6 vCPU-hours.", "Of these, the runs added for the analysis of the band edges (methods run: r²SCAN+U) used 3.6 vCPU-hours.", "A calculation may also rest on runs that weren't added for it."]}}